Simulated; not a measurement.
{"formula": "RbTaS3", "space_group": "P2_1/m", "property": "Bader charges", "method": {"name": "r²SCAN+rVV10, with Bader's analysis of the density", "program": "our DFT code", "known_error": "In our tests on over 100 crystals, our DFT code's and VASP's mean charges of an element differed by 0.01 e in the median, and by about 0.3 e at most, in perchlorates, where our DFT code's match a calculation with all the electrons."}, "notes": ["Sites are numbered by element in the order of the structure's list, and are given only where an element's atoms differ by 0.05 e or more.", "A Bader charge is not an oxidation state: in a salt it's usually smaller, and in an alloy it also counts how the atoms share the space.", "Our own script averages the atoms' charges, and gives any maximum of the density on a bond between two like atoms of a non-metal or metalloid to those atoms.", "The values leave out spin–orbit coupling."], "caution": "The crystal's structure or ground state is in some doubt; see the notes after the results.", "structure": {"cell": {"a": 6.543, "b": 6.551, "c": 6.307, "beta": 97.37}, "sites": [["Rb", "2e", 0.132, 0.25, 0.3318], ["Ta", "2e", 0.5827, 0.25, 0.947], ["S", "2e", 0.8796, 0.25, 0.8149], ["S", "4f", 0.3787, 0.508, 0.7556]], "relaxed_in": "r²SCAN+rVV10", "starting_structure": "a calculated one from the Alexandria database"}, "values": {"mean_charges_e": {"Rb": 0.84, "Ta": 2.13, "S": -0.99}, "charges_of_unlike_sites_e": {"S1": -0.93, "S2": -1.02}, "mean_basin_volumes_Å3": {"Rb": 27.1, "Ta": 13.4, "S": 31.2}}, "ground_state": {"method": "r²SCAN+rVV10", "program": "our DFT code", "energy_above_hull_meV_per_atom": 5, "magnetic_order": "none"}, "notes_on_the_results": {"notes": ["The remaining notes are on the crystal's structure and ground state.", "The crystal's relaxation moved far from the starting structure.", "The crystal lies 5 meV per atom above another structure of this formula, one built by analogy with a form of CsTaS₃, in space group Pnma.", "At its size, the gap in r²SCAN+rVV10 is typically 20 to 40% too narrow, by our tests, and can be under half the real one."]}, "run_times": {"this_property": ["Our DFT code, r²SCAN+rVV10 single point with Bader charges (10 atoms, 144 k-points): 10 s on 16 vCPUs (AMD EPYC)."]}}